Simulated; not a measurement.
{"formula": "GdTmCu2O4", "space_group": "P-3m1", "property": "band gap", "method": {"name": "HSE06, without phonons or spin–orbit coupling", "program": "our DFT code", "known_error": "In our tests on 80 compounds of Cu or Ag, HSE06 missed the measured gap by 0.35 eV on average, and was usually too narrow."}, "notes": ["Whether the gap is direct is judged in the zone of the magnetic cell, which is twice as large as the crystal's primitive cell and folds its bands.", "Real 4f levels can lie within the gap, and absorb light below it.", "HSE06 with spin–orbit coupling isn't set up here for magnets.", "The remaining notes are on the crystal's structure and ground state.", "Tm is calculated as trivalent, with its 4f electrons held in the core, so their moment and levels are left out. Its PAW file is pslibrary's, regenerated with an added f projector that was set by agreement with VASP.", "r²SCAN binds monovalent Cu in oxides too weakly against divalent Cu and the metal, by about 0.1 eV for each Cu atom in our test against measurement. So it makes Cu₂O unstable against CuO and Cu, though the real one is stable. Tm's empty 4f level may really lie below the conduction band, and narrow the gap.", "r²SCAN can choose the wrong magnetic order, or give one to a crystal that really has none."], "structure": {"cell": {"a": 3.527, "c": 11.338}, "sites": [["Gd", "1a", 0, 0, 0], ["Tm", "1b", 0, 0, 0.5], ["Cu", "2d", "1/3", "2/3", 0.254], ["O", "2d", "1/3", "2/3", 0.0946], ["O", "2d", "1/3", "2/3", 0.4135]], "relaxed_in": "r²SCAN", "starting_structure": "a calculated one from the Open Quantum Materials Database"}, "values": {"band_gap_eV": 3.95, "gap_type": "indirect", "least_direct_gap_eV": 4.05, "band_gap_with_spin_orbit_eV": null}, "ground_state": {"method": "r²SCAN", "program": "our DFT code", "energy_above_hull_meV_per_atom": 33, "band_gap_eV": 2.96, "magnetic_order_without_the_4f_moments_of_Tm": "antiferromagnetic"}, "run_times": {"this_property": ["Our DFT code, HSE06 single point with band energies (16 atoms, 36 k-points, bands at 3 k-points, spin-polarised): 4.9 min on 16 vCPUs (Intel Xeon)."]}}